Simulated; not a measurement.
{"formula": "ScFeRh2Sb2", "space_group": "Pmn2_1", "property": "plasma frequency and Fermi velocity", "method": {"name": "r²SCAN", "program": "The DFT code and BoltzTraP2 26.3.1", "known_error": "In our tests on 28 metals, its plasma frequencies missed the measured ones by 13% in the median and were mostly too high, most of all in the magnets Fe and FeSn, at 1.7 and 2.6 times the measured."}, "notes": ["BoltzTraP2 interpolated the bands from 1038 irreducible k-points. The sums over the Fermi surface are at 300 K, without spin–orbit coupling. The plasma frequency is Drude's, unscreened. All electrons are taken to have one mean free path λ, which isn't calculated. Correlations that make electrons heavier are left out.", "These are the figures of the magnetic order that is given, and can change much with that order.", "The remaining notes are on the crystal's structure and ground state.", "r²SCAN puts the magnetic metals Cr, Fe and Co too low in energy beside many of their compounds, so one that has been made can seem unstable, most of all where that element is among its competing phases.", "r²SCAN can give a metal moments that are too large, or that the real one lacks, and can choose the wrong order."], "structure": {"cell": {"a": 4.394, "b": 8.581, "c": 6.176}, "sites": [["Sc", "2a", 0, 0.1244, 0], ["Fe", "2a", 0, 0.621, 0.0096], ["Rh", "2a", 0, 0.387, 0.2695], ["Rh", "2a", 0, 0.8598, 0.2467], ["Sb", "2a", 0, 0.1263, 0.4985], ["Sb", "2a", 0, 0.6262, 0.5295]], "relaxed_in": "r²SCAN", "starting_structure": "a calculated one from the Open Quantum Materials Database"}, "values": {"plasma_frequency_eV": 2.37, "rms_fermi_velocity_1e5_m_per_s": 3.59, "resistivity_times_mean_free_path_1e-16_ohm_m2": 34.6, "lowest_plasma_frequency_eV": 1.48, "highest_plasma_frequency_eV": 2.82, "resistivity_times_mean_free_path_along_best_axis_1e-16_ohm_m2": 25.0, "resistivity_times_mean_free_path_along_worst_axis_1e-16_ohm_m2": 73.3, "spin_polarisation_of_current_percent": 92}, "ground_state": {"method": "r²SCAN", "program": "dft", "energy_above_hull_meV_per_atom": 48, "magnetic_order": "ferromagnetic"}, "notes_on_the_results": {"notes": ["The plasma frequency is 2.82 eV along a, 2.59 along c and 1.48 along b, with a root mean square of 2.37.", "The resistivity times λ is 25.0 × 10⁻¹⁶ Ω m² along a, 30.2 along c and 73.3 along b, with a harmonic mean of 34.6.", "The mean plasma frequency is 2.32 eV for the majority spin and 0.47 eV for the minority spin, which add in squares. In these sums the two spins have 0.29 and 0.04 states per eV and atom, with root-mean-square velocities of 3.74 and 2.09 × 10⁵ m/s. With one relaxation time, the current's spin polarisation is 92%, in favour of the majority spin."]}, "run_times": {"this_property": ["r²SCAN single point with band energies, 9 runs (12 atoms, 384 k-points, spin-polarised): from 34 s (bands at 162 k-points) to 3.8 min (bands at 400 k-points) on 16 vCPUs, summing to 18 min.", "BoltzTraP2, band interpolation and Boltzmann transport, 4 runs (12 atoms, 14 bands): from 5 s (69 irreducible k-points) to 9 s (1,038 irreducible k-points) on 4 vCPUs (AMD EPYC), summing to 26 s.", "Together these used 4.9 vCPU-hours."]}}